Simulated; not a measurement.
{"formula": "SiS2", "space_group": "Ibam", "property": "relaxed structure and ground state", "method": {"name": "r²SCAN0", "program": "dft", "in_general": "The crystal is relaxed with density functional theory in a plane-wave PAW code, using r²SCAN0, a hybrid of r²SCAN with a quarter of exact exchange, with spin. DFT starts from a learned potential's guess (PET-MAD or PET-OMat) where that lies near the starting structure, and from the starting structure too where the guess goes far. A few collinear magnetic orders are tried wherever a moment survives, and the relaxation keeps the starting symmetry unless such an order lowers it. All this is at 0 K, for perfectly ordered crystals, without zero-point energy, spin–orbit coupling, a Hubbard U or long-range dispersion forces. Here r²SCAN relaxes each crystal first and searches its magnetic orders. r²SCAN0 then relaxes it again on a coarser k-mesh, and its energy is corrected to the usual mesh by the change that r²SCAN shows between the two. In HSE06, where we tested it, that leaves an error of about 2 meV per atom in an insulator, and up to 20 in a metal. Where both functionals give a crystal no moments and a gap of over 0.15 eV, and r²SCAN shows that the coarser mesh displaces its structure, that is corrected in the same way."}, "values": {"volume_Å3_per_atom": 26.56, "density_g_per_cm3": 1.92, "formation_energy_eV_per_atom": -0.812, "band_gap_eV": 5.02, "least_direct_gap_eV": 5.42, "magnetic_order": "none"}, "structure": {"cell": {"a": 5.809, "b": 9.921, "c": 5.529}, "sites": [["Si", "4a", 0, 0, 0.25], ["S", "8j", 0.1979, 0.1139, 0]], "relaxed_in": "r²SCAN0", "starting_structure": "a measured one from the Crystallography Open Database", "before_relaxation": {"space_group": "Ibam", "cell": {"a": 5.6, "b": 9.55, "c": 5.53}, "sites": [["Si", "4a", 0, 0, 0.25], ["S", "8j", 0.208, 0.119, 0]]}}, "measured": ["Measured at an unlisted temperature: a = 5.600 Å, b = 9.550 Å and c = 5.530 Å (Zintl and Loosen, Zeitschrift für Physikalische Chemie, 1935; COD 1010272). Cells that old were often given in kX units, and so may be 0.2% too short. The relaxed volume is 7.7% larger. In the measured cell, the relaxed fractional coordinates put every atom within 0.08 Å of its measured place."], "notes_on_the_results": {"notes": ["Relaxed SiS₂: space group Ibam, 6 atoms in the primitive cell, 26.56 Å³ per atom, 1.92 g/cm³", "Neighbours: Si has 4 S at 2.12 Å [SiS₄ tetrahedron, angles 99 to 116°]. S has 2 Si at 2.12 Å (81° apart). The shortest Si–Si distance is 2.76 Å.", "The strongest bonds, judged by their lengths, form chains, and the shortest contact between those is S–S at 3.91 Å.", "Formation energy: −0.812 eV per atom, from Si (space group Fd-3m) and orthorhombic S₈ (space group Fddd).", "Magnetism: no moments.", "r²SCAN had relaxed the crystal to 26.55 Å³ per atom.", "Band gap (r²SCAN0): 5.02 eV, indirect, from a point near k = (0.56, 0, 0) to a point near k = (0, 1, 0.24). The least direct gap is 5.42 eV, at a point near k = (0, 1, 0.07). On this structure r²SCAN's gap is 3.36 eV, and its least direct gap is 3.69 eV. Here k is in the reciprocal axes of the conventional cell."]}, "run_times": {"this_calculation": ["r²SCAN single point, 3 runs (6 atoms): from 3 s (3×3×3 k-mesh) to 4 s (245 k-points) on 4 vCPUs (AMD EPYC), summing to 11 s.", "r²SCAN relaxation, 2 runs (6 atoms): 5 s (245 k-points, 2 steps) and 6 s (72 k-points, 7 steps) on 4 vCPUs (AMD EPYC).", "r²SCAN0 relaxation (6 atoms, 3×3×3 k-mesh, 5 steps): 16 s on 16 vCPUs (Intel Xeon).", "r²SCAN single point with band energies, 3 runs (6 atoms, 72 k-points): from 3 s (bands at 10 k-points) to 5 s (bands at 78 k-points) on 4 vCPUs (AMD EPYC), summing to 12 s.", "r²SCAN0 single point with band energies (6 atoms, 32 k-points, bands at 3 k-points): 7 s on 16 vCPUs (AMD EPYC).", "Together these used 8.4 vCPU-minutes."]}}